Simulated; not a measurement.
{"material": "amorphous In₅₇Ga₂₄Sn₁₉ oxide", "nominal_atomic_percent": {"Ga": 9.25, "In": 21.97, "O": 61.46, "Sn": 7.32}, "how_its_cells_were_made": "The learned potential PET-MAD-S 1.6 cooled 6 melts of about 98 atoms (starting temperature 3400 to 4400 K) at 75 to 240 K/ps, with its pressure corrected to DFT's, to 45% of their starting temperature, and then to 300 K in a few ps. VASP, in r²SCAN+rVV10 without spin, then relaxed each glass's atoms and volume at 0 K. Springs kept the hot anions from pairing. So fast a quench leaves more disorder than a real glass has, and the composition may really crystallise or unmix.", "cell": "Number 1 of 6. One cell's values scatter about the glass's.", "atoms_in_the_cell": {"Ga": 9, "In": 21, "O": 59, "Sn": 7}, "structure": {"method": "A learned potential's quench, last relaxed in r²SCAN+rVV10 by our DFT code.", "cubic_cell_side_angstrom": 10.652, "positions_angstrom": {"Ga": [[2.4, 4.11, 9.93], [2.62, 8.4, 9.08], [8.32, 5.55, 4.22], [10.18, 7.28, 2.87], [4.66, 6.41, 10.17], [2.87, 9.76, 6.26], [5.69, 3.72, 8.64], [0.99, 4.81, 4.57], [7.62, 6.78, 0.99]], "In": [[8.31, 5.87, 7.71], [6.71, 3.29, 5.47], [10.58, 9.58, 8.11], [0.38, 7.45, 5.99], [2.34, 6.29, 1.99], [5.56, 0.64, 7.03], [3.52, 9.61, 0.94], [1.18, 10.42, 3.3], [8.36, 1.42, 8.48], [6.42, 4.01, 1.68], [0.39, 1.1, 0.27], [5.36, 7.3, 7.27], [9.52, 4.09, 10.46], [2.73, 2.88, 1.99], [5.13, 0.96, 3.06], [3.12, 2.36, 5.27], [4.51, 5.14, 4.12], [0.2, 3.44, 7.25], [3.08, 5.2, 7.17], [7.38, 8.9, 9.31], [0.02, 6.86, 9.94]], "O": [[0.95, 8.64, 9.76], [5.32, 1.57, 5.1], [9.25, 4.14, 8.33], [2.18, 3.32, 8.08], [7.51, 10.57, 6.5], [4.03, 6.66, 5.68], [9.69, 1.68, 6.91], [4.63, 1.94, 8.78], [6.3, 7.73, 4.83], [0.43, 6.68, 1.37], [7.41, 7.89, 7.37], [4.83, 3.09, 2.63], [8.48, 3.77, 1.63], [6.73, 2.52, 7.47], [0.94, 6.75, 4.01], [2.28, 2.31, 10.51], [4.22, 0.94, 1.01], [6.01, 5.89, 0.8], [0.88, 0.68, 8.83], [6.25, 5.38, 7.97], [9.46, 2.11, 10.03], [3.09, 0.85, 6.78], [2.51, 9.23, 4.54], [9.12, 7.15, 5.0], [9.94, 4.48, 3.87], [9.53, 0.9, 1.76], [3.08, 4.71, 0.91], [4.09, 6.84, 2.96], [10.59, 1.17, 4.15], [8.45, 6.58, 2.6], [1.12, 5.5, 6.4], [8.13, 2.21, 4.26], [7.87, 10.07, 4.02], [0.59, 2.88, 1.71], [3.46, 10.05, 9.38], [10.1, 9.1, 2.78], [10.0, 7.27, 7.91], [8.66, 6.16, 10.22], [6.44, 3.13, 10.32], [4.35, 3.96, 5.93], [3.31, 7.58, 0.3], [4.13, 4.72, 9.23], [9.0, 10.13, 9.26], [0.75, 4.92, 9.81], [6.78, 0.68, 1.58], [6.58, 4.74, 3.76], [4.7, 9.57, 2.79], [8.06, 4.83, 5.9], [9.88, 9.51, 6.01], [1.21, 3.13, 5.45], [6.5, 0.17, 9.05], [2.53, 4.53, 3.54], [1.71, 8.75, 7.2], [1.65, 10.39, 1.33], [4.68, 9.32, 6.37], [5.65, 7.81, 9.39], [7.69, 8.64, 0.8], [3.43, 6.94, 8.34], [2.87, 1.32, 3.48]], "Sn": [[7.9, 8.68, 5.55], [9.04, 0.71, 5.31], [2.73, 1.31, 8.79], [5.76, 1.26, 10.52], [8.36, 10.04, 2.08], [4.45, 8.27, 4.31], [9.65, 2.67, 2.91]]}}, "density": {"method": "The volume that VASP's r²SCAN+rVV10 gave after the learned potential's quench.", "known_error": "It was 4% from the measured density (root mean square) in 45 oxide glasses and dense films.", "g_per_cm3": 6.61}, "thermal_conductivity": {"method": "Calculated by the harmonic theory of Allen and Feldman, in r²SCAN+rVV10 without spin, by our plane-wave PAW DFT code. That relaxed the cell's atoms again at its volume, to 0.003 eV/Å, and found its force constants by perturbation theory, at 500 eV and Γ. They were interpolated to 4×4×4 wavevectors, with the long-ranged forces of the Born charges. A mode's diffusivity sums its couplings to the others by the heat flux, and we gave that sum's delta function a Gaussian's standard deviation of 1.1 meV, which is four spacings of the lower half of the modes. The modes have Bose–Einstein statistics, and the structure is frozen at every temperature. Anharmonicity, the long free paths of sound waves, any electrons' heat and a film's interfaces are left out.", "known_error": "It usually reads low, and it failed its check on films. For about 55 bulk oxide glasses at room temperature, it gave a median 0.8 of the measured value, and 0.65 to 1.1 for eight in ten. About a quarter of those were measured as diffusivities, which we multiplied by our own heat capacities. For 19 oxide and nitride films the median was 0.8 too, but that range was 0.5 to 1.6, and it predicted the changes between one laboratory's films no better than assuming none. In–Zn and In–Ga–Zn oxides read 0.45 to 0.75, and no oxide of Hf or Zr could be checked. Other temperatures are nearly unchecked, and the cold values can be much lower still, as Si₃N₄'s was at 100 K.", "at_300_k_w_per_m_k": 0.838, "along_x_y_and_z_at_300_k_w_per_m_k": [0.792, 0.837, 0.886], "by_temperature_w_per_m_k": {"100 K": 0.462, "150 K": 0.613, "200 K": 0.717, "250 K": 0.788, "300 K": 0.838, "400 K": 0.899, "500 K": 0.932, "600 K": 0.951}}, "dielectric_response": {"method": "Perturbation theory in r²SCAN+rVV10 by our DFT code, on a shifted 2×2×2 mesh, with the ions' part from the harmonic modes at Γ. One soft mode can dominate that part in a cell.", "known_error": "These weren't themselves checked against measurements. In 356 oxide cells both constants were a median 2% above those of a method in VASP, whose static constant erred by about 25% against measured oxides. That one was 1.6 to 1.8 times too high for five of nine films with much La or Zr, and only 0.4 to 0.6 of the four highest measured constants, those of Nb₂O₅, SrTa₂O₆, LaLuO₃ and a bismuth borate.", "electronic_dielectric_constant": 4.37, "static_dielectric_constant": 15.8, "mean_born_charges_e": {"Ga": 3.04, "In": 3.32, "O": -2.12, "Sn": 4.02}}, "notes_on_the_results": {"remarks": ["1 of the 6 melts showed Bragg peaks at first, and ended amorphous only when cooled again, faster."]}, "run_times": ["r²SCAN+rVV10 relaxation, perturbation theory with a field and Allen–Feldman sums in our DFT code (96 atoms): 650 s on 16 vCPUs (AMD EPYC)."]}